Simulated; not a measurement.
{"formula": "C6H4BrHgNO2", "space_group": "C2/c", "property": "effective masses", "method": {"name": "r²SCAN+rVV10 without spin–orbit coupling or phonons, as the bare bands' conductivity masses, averaged over each edge's carriers at 300 K", "program": "The DFT code and BoltzTraP2 26.3.1", "known_error": "We have no test on bands as narrow as its holes', whose masses depend strongly on the functional, and whose real carriers often hop as small polarons, while in our tests the electrons' masses of 12 semiconductors were 8% off HSE06's."}, "notes": ["The layers lie in the ab plane.", "A carrier's mass is the harmonic mean over directions.", "The distance to the next band is the least at one k-point, among the states within 0.1 eV of the edge.", "Spin–orbit coupling on its heavy atoms can change the masses markedly.", "Coordinates of k are in the reciprocal axes of the conventional cell.", "The remaining notes are on the crystal's structure and ground state.", "The gap in r²SCAN+rVV10 is typically 20 to 30% too narrow, by our tests."], "values": {"electron_mass_mₑ": 1.1, "electron_masses_by_direction_mₑ": {"along b": 1.0, "along a": 1.0, "normal to the ab plane": 1.6}, "electron_mass_within_layers_mₑ": 1.0, "electron_density_of_states_mass_mₑ": 1.1, "effective_density_of_conduction_states_at_300_K_per_cm3": 2.8e+19, "conduction_bottom_at": "Γ", "distance_to_the_next_conduction_band_eV": 0.02, "hole_mass_mₑ": 6.2, "hole_masses_by_direction_mₑ": {"along b": 4.2, "at 5° from the normal to the bc plane": 5.4, "at 5° from c": 18}, "hole_mass_within_layers_mₑ": 4.7, "hole_density_of_states_mass_mₑ": 6.6, "effective_density_of_valence_states_at_300_K_per_cm3": 4.2e+20, "valence_top_at": "zone-boundary point k = (0, 0, 0.5)", "distance_to_the_next_valence_band_eV": 0.0}, "structure": {"cell": {"a": 14.211, "b": 7.088, "c": 14.969, "beta": 103.6}, "sites": [["N", "8f", 0.0866, 0.2293, 0.0769], ["H", "8f", 0.029, 0.1802, 0.6442], ["H", "8f", 0.0339, 0.3432, 0.183], ["H", "8f", 0.1307, 0.123, 0.9653], ["H", "8f", 0.1631, 0.3252, 0.5822], ["Hg", "8f", 0.2356, 0.177, 0.1681], ["C", "8f", 0.0185, 0.2166, 0.5722], ["C", "8f", 0.0164, 0.3057, 0.1106], ["C", "8f", 0.0704, 0.1852, 0.9875], ["C", "8f", 0.0747, 0.342, 0.4453], ["C", "8f", 0.0924, 0.2958, 0.5382], ["C", "8f", 0.1487, 0.4449, 0.4076], ["O", "8f", 0.1289, 0.4807, 0.322], ["O", "8f", 0.2244, 0.4992, 0.4628], ["Br", "8f", 0.1635, 0.0066, 0.7969]], "relaxed_in": "r²SCAN+rVV10", "starting_structure": "a measured one from the Crystallography Open Database"}, "ground_state": {"method": "r²SCAN+rVV10", "program": "dft", "energy_above_hull_meV_per_atom": 246, "magnetic_order": "none"}, "notes_on_the_results": {"notes": ["Two bands meet at the valence top, to within 5 meV."]}, "run_times": {"this_property": ["r²SCAN+rVV10 single point with band energies, 7 runs (60 atoms, 15 k-points): from 10 s (bands at 1 k-point) to 1.7 min (bands at 320 k-points) on 16 vCPUs (AMD EPYC), summing to 5.7 min.", "BoltzTraP2, band interpolation and Boltzmann transport (60 atoms, 9 bands, 289 irreducible k-points): 7 s on 4 vCPUs (Intel Xeon).", "Together these used 92 vCPU-minutes."]}}